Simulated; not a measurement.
{"formula": "Hf9Mo4Si", "space_group": "P6_3/mmc", "property": "surface energy and work function", "of": {"face": "(0 0 0 1)", "terminations": ["3 Hf, with Hf3Mo3Si at 1.78 Å beneath it as cut", "Mo, with 3 Hf at 0.39 Å beneath it as cut"]}, "method": {"name": "r²SCAN on a slab", "program": "dft", "known_error": "In our r²SCAN tests, work functions were 0.2 eV too low on average and up to 0.7 (37 faces of 16 crystals), and five elements' mean surface energies within 21% of measurement; compounds' are untested."}, "notes": ["The surface stress is rough: in our test on one face of a metal, it went from 0.8 to 1.9 N/m with the mesh and the thickness.", "The cut breaks 27.9 Hf–Hf (3.06 to 3.23 Å), 13.9 Hf–Mo (2.87 to 2.98 Å) and 4.6 Mo–Mo (2.71 Å) bonds per nm², for the two new faces together.", "The slab's two sides differ, so its energy and stress are their means, and any pair of numbers is in the order of the terminations.", "The slab is bare and stoichiometric. A learned potential (PET-OMat) chose its cut and starting positions, from which r²SCAN relaxed it, with its middle held. A reconstruction may have been missed, and no other thickness was tried.", "The values leave out spin–orbit coupling."], "values": {"mean_surface_energy_J_per_m2": 2.55, "work_function_eV": [3.08, 3.46], "mean_tensile_surface_stress_averaged_over_directions_N_per_m": 1.9, "outer_atoms_move_out_from_slab_middle_A": [{"Hf": -0.28}, {"Mo": -0.28}]}, "structure": {"cell": {"a": 8.631, "c": 8.659}, "sites": [["Hf", "6h", 0.5379, 0.0758, 0.25], ["Hf", "12k", 0.1976, 0.3952, 0.045], ["Mo", "2a", 0, 0, 0], ["Mo", "6h", 0.8905, 0.781, 0.25], ["Si", "2c", "1/3", "2/3", 0.25]], "relaxed_in": "r²SCAN", "starting_structure": "a calculated one from the Materials Project", "slab": {"atoms": 56, "thickness_A": 17.3, "surface_cell": {"a": 8.63, "b": 8.63, "gamma": 120.0}}}, "ground_state": {"method": "r²SCAN", "program": "dft", "energy_above_hull_meV_per_atom": 9, "magnetic_order": "none"}, "notes_on_the_results": {"notes": ["Another cut of this face gives 2.55 J/m²."]}, "run_times": {"this_property": ["The learned potential PET-OMat, first guess at the structure, which DFT may not use (28 atoms): 10 s on 4 vCPUs (AMD EPYC).", "The learned potential PET-OMat, screening and relaxations of candidate slabs, 3 runs (at most 112 atoms): from 1.8 min (1 face) to 4.6 min (11 faces) on 16 vCPUs (AMD EPYC), summing to 9.2 min.", "r²SCAN relaxation in a fixed cell, 6 runs (cell with vacuum): from 1.9 min (56 atoms, 25 k-points, 6 steps) to 24 min (112 atoms, 15 k-points, 8 steps) on 16 vCPUs, summing to 50 min.", "r²SCAN single point, 12 runs: from 61 s (28 atoms, 441 k-points) to 10 min (56 atoms, 240 k-points) on 16 vCPUs, summing to 48 min.", "Together these used 28 vCPU-hours.", "These runs were for 6 cuts of its faces together."]}}